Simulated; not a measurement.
{"material": "amorphous SiO₂/largely crystalline HfO₂ with an oxide layer of 75% Ac and 25% Y", "family": "dipole layers between amorphous silica and largely crystalline hafnia", "design": {"dopant": "Y", "codopant": "Ac", "share": 75}, "added_cations_1e14_per_cm2": {"Ac": 5.44, "Y": 1.81}, "method": "Learned potentials made this structure. NEP89 quenched the two films, and PET-MAD relaxed them, and then, with every mass set to 25 u, melted the middle of the stack at 5000 K, held it at 3200 K for 4.5 ps, cooled it to 1400 K in 9 ps and then to 100 K, and relaxed it. r²SCAN at 500 eV (PAW, Γ point, dipole correction) then relaxed it for up to 12 steps, towards 0.12 eV/Å. Atoms tagged 0 stayed where the potentials put them, and those tagged 2 moved as one body. The undoped stacks' and crystalline oxides' values were calculated beforehand in the DFT code, with the same PAW files. A threshold shift is the vacuum step of a blank, which is the same stack with a layer of HfO₂, less this stack's.", "check_against_measurements": "This method missed its check: for six elements, differences between mean shifts were 0.32 V off, where 0.25 was allowed and predicting no change gives 0.44. That supports a large change's direction, and not its size. The other quantities are unchecked. No measured shift was compared for Ac. Measured with Y alone, in other stacks: −0.14 V for 0.1 nm of its oxide, and −0.22 V for 0.7 nm (Zheng et al., IEEE Transactions on Electron Devices, 2022).", "limits": "There is no silicon channel, gate metal or fixed charge, and the layer was put at the interface by hand. The potentials have no explicit long-range electrostatics. PET-MAD's energies favour large dipoles more than r²SCAN's do, so it probably exaggerates differences between layers. The slab's free faces can set its gap. The melt's height is fixed by an assumed volume for each oxide, which the added thickness mostly repeats.", "note": "This is one small glass. Its step scatters from glass to glass by 0.6 to 1.2 V, depending on the layer, so only the mean of many is a prediction. A state's shares are as the DFT code divides it among the atoms, and another division would give other shares.", "zero_of_the_shifts": "The blank only adds HfO₂ to HfO₂, which should shift nothing, yet its vacuum step lies 0.26 ± 0.05 V from that of the stack with no layer, for an unknown cause. So the zero of these shifts is unsure by about that much, and those from the blank were mostly more negative than the measured ones.", "threshold_shift_of_all_cells_V": {"mean": -0.555, "standard_error": 0.07, "cells": 128, "mean_from_the_stack_with_no_layer": -0.291}, "r2SCAN": {"vacuum_step_hafnia_less_silica_eV": -0.759, "slab_gap_eV": 4.431, "highest_filled_state_shares": {"Si": 0.0, "O": 0.95, "Hf": 0.04, "Ac": 0.0, "Y": 0.0}, "lowest_empty_state_shares": {"Si": 0.05, "O": 0.62, "Hf": 0.16, "Ac": 0.14, "Y": 0.04}, "threshold_shift_V": -0.935, "largest_force_left_eV_per_angstrom": 0.065, "dopants": {"Ac": {"effective_coordination_number": 5.32, "oxygen_bond_angstrom": 2.486, "share_of_its_oxygens_on_Si": 0.48, "share_of_its_oxygens_on_Hf": 0.57}, "Y": {"effective_coordination_number": 5.21, "oxygen_bond_angstrom": 2.245, "share_of_its_oxygens_on_Si": 0.62, "share_of_its_oxygens_on_Hf": 0.25}}, "Si_O_Si_bridges": 40, "oxygens_on_one_Si": 16, "O_O_bonds": 0}, "structure_from_the_learned_potentials": {"cell_angstrom": [10.5, 10.5, 30.0], "elements": "Si O O O O O Si O O O O O Si Si O Si O O O Si O O O Si O Si Si Si O O Si Si O Si Si Si O O O Si Si O Si O O Si O O O O O Si O Si O O O O Si O Si O Si O O O O O O O O O O O O O O O Hf Hf O O O O O Hf Hf Hf Hf O O O O O O O Hf O Hf Hf O Hf O Hf Hf O O O O O Hf O O O O O O Hf O O O Hf O O Hf Hf O Hf O O Hf O Hf Hf O Hf O O O O O O Hf Hf O O Ac O O O Y Ac O O O Y O Ac Ac Ac O O Ac O", "tags": "11011111001111111000010010000111011000100000100000101010101000101110011111122212122121211121221121222221222111211212211212111112221221221112221111111111111111111111", "positions_angstrom": [[9.92, 3.212, 11.474], [0.993, 6.803, 16.521], [5.498, 1.942, 7.966], [0.584, 7.059, 12.511], [0.387, 4.508, 11.402], [3.585, 8.088, 9.935], [2.554, 6.901, 9.578], [3.425, 7.093, 15.05], [8.62, 5.064, 6.866], [3.021, 6.167, 8.172], [3.508, 1.031, 12.577], [5.848, 1.865, 11.554], [0.571, 8.68, 12.917], [5.766, 3.278, 12.386], [2.077, 5.087, 13.38], [4.955, 8.42, 10.722], [8.428, 3.584, 10.989], [2.45, 4.68, 5.963], [6.457, 4.384, 8.195], [3.416, 8.642, 6.427], [3.221, 0.674, 7.606], [8.014, 5.756, 9.531], [1.993, 8.897, 7.223], [6.089, 3.212, 7.144], [6.338, 8.972, 20.298], [8.752, 9.887, 7.488], [2.376, 6.126, 6.658], [6.188, 8.374, 7.978], [5.011, 3.895, 6.14], [3.737, 1.519, 10.048], [1.312, 5.654, 12.088], [4.511, 0.959, 11.332], [9.232, 0.253, 6.189], [7.741, 5.066, 10.98], [2.592, 7.13, 16.454], [0.744, 7.982, 7.75], [3.233, 3.182, 7.959], [9.786, 8.64, 7.661], [1.085, 7.542, 9.287], [7.53, 5.58, 7.982], [8.826, 3.444, 6.767], [0.48, 1.343, 7.806], [0.002, 1.269, 6.247], [3.533, 9.895, 5.397], [2.475, 5.995, 10.949], [3.462, 3.5, 6.359], [7.404, 2.807, 6.296], [4.726, 8.61, 7.36], [8.807, 0.345, 8.808], [3.287, 2.171, 5.453], [7.312, 9.072, 13.664], [3.953, 1.818, 8.508], [9.793, 2.693, 13.013], [2.821, 0.724, 6.0], [10.014, 9.441, 11.999], [9.991, 2.781, 5.84], [5.014, 7.568, 12.085], [9.069, 2.975, 8.309], [6.061, 2.75, 15.31], [6.768, 6.92, 7.56], [9.789, 1.638, 8.866], [0.836, 6.633, 6.819], [2.686, 0.062, 13.583], [7.237, 9.408, 7.314], [2.094, 9.282, 12.781], [10.272, 1.975, 10.416], [6.662, 2.838, 13.723], [3.229, 7.18, 5.746], [1.272, 0.677, 5.486], [8.322, 5.998, 12.092], [6.216, 4.594, 11.515], [6.139, 8.367, 9.606], [9.137, 5.426, 20.987], [3.488, 7.181, 19.446], [5.721, 9.08, 16.439], [10.242, 5.429, 24.554], [2.184, 5.435, 24.593], [7.752, 3.687, 22.785], [2.936, 1.952, 18.988], [1.036, 0.179, 24.174], [4.316, 0.097, 18.728], [10.279, 3.679, 22.597], [2.186, 8.928, 24.593], [7.356, 3.381, 16.07], [4.986, 5.441, 24.535], [10.261, 0.06, 20.247], [3.617, 8.934, 23.059], [10.211, 3.895, 20.181], [2.791, 5.235, 19.26], [3.827, 9.2, 20.963], [4.988, 1.94, 24.537], [1.641, 0.444, 19.364], [10.278, 7.181, 22.597], [5.027, 7.186, 22.576], [3.85, 1.867, 20.853], [9.54, 10.383, 18.403], [8.87, 5.437, 23.081], [6.428, 1.867, 20.291], [8.869, 1.937, 23.081], [1.037, 7.182, 24.176], [7.755, 7.189, 22.786], [6.277, 0.189, 24.169], [4.986, 8.938, 24.533], [9.171, 3.019, 15.03], [1.038, 3.68, 24.176], [2.498, 0.181, 22.775], [5.026, 3.684, 22.58], [0.26, 2.591, 16.054], [9.452, 7.303, 18.63], [1.02, 8.677, 20.228], [6.279, 3.688, 24.168], [6.021, 7.087, 18.529], [9.647, 1.972, 20.66], [7.426, 5.438, 24.598], [6.364, 5.306, 20.415], [2.501, 3.684, 22.778], [10.242, 8.937, 24.553], [5.377, 0.204, 20.577], [8.08, 6.806, 16.521], [2.188, 1.93, 24.593], [3.865, 5.236, 20.945], [6.279, 7.188, 24.165], [3.734, 10.02, 14.703], [3.206, 5.801, 17.274], [5.344, 7.056, 20.389], [9.773, 5.909, 17.158], [9.537, 4.369, 18.373], [3.618, 1.933, 23.061], [7.429, 1.94, 24.603], [7.751, 0.19, 22.787], [5.422, 3.603, 20.551], [7.426, 8.94, 24.599], [3.617, 5.436, 23.061], [2.716, 9.042, 19.339], [2.498, 7.184, 22.774], [8.869, 8.939, 23.08], [9.07, 8.981, 20.906], [1.004, 5.741, 19.978], [1.618, 3.392, 19.352], [5.025, 0.187, 22.58], [10.246, 1.93, 24.55], [10.277, 0.177, 22.594], [10.127, 7.188, 20.492], [4.349, 10.489, 16.619], [5.053, 9.968, 11.218], [4.787, 3.733, 15.496], [8.346, 0.365, 12.71], [6.016, 6.383, 14.485], [0.049, 8.804, 14.455], [4.256, 3.664, 18.83], [5.394, 8.488, 14.328], [8.611, 7.022, 14.073], [5.643, 1.287, 15.813], [2.779, 8.68, 17.181], [1.633, 1.007, 14.315], [4.258, 5.81, 13.187], [8.875, 0.97, 14.968], [0.232, 0.1, 16.227], [5.913, 5.556, 16.801], [2.374, 3.243, 15.068], [9.595, 4.99, 15.256], [4.298, 3.654, 12.853], [7.595, 8.806, 18.169], [2.894, 1.521, 16.96]]}, "structure_after_r2SCAN": {"cell_angstrom": [10.5, 10.5, 30.0], "elements": "Si O O O O O Si O O O O O Si Si O Si O O O Si O O O Si O Si Si Si O O Si Si O Si Si Si O O O Si Si O Si O O Si O O O O O Si O Si O O O O Si O Si O Si O O O O O O O O O O O O O O O Hf Hf O O O O O Hf Hf Hf Hf O O O O O O O Hf O Hf Hf O Hf O Hf Hf O O O O O Hf O O O O O O Hf O O O Hf O O Hf Hf O Hf O O Hf O Hf Hf O Hf O O O O O O Hf Hf O O Ac O O O Y Ac O O O Y O Ac Ac Ac O O Ac O", "tags": "11011111001111111000010010000111011000100000100000101010101000101110011111122212122121211121221121222221222111211212211212111112221221221112221111111111111111111111", "positions_angstrom": [[10.067, 3.249, 11.42], [1.284, 6.912, 16.403], [5.498, 1.942, 7.966], [0.75, 7.069, 12.395], [0.555, 4.517, 11.286], [3.602, 8.158, 9.876], [2.593, 6.944, 9.554], [3.665, 7.167, 14.907], [8.62, 5.064, 6.866], [3.021, 6.167, 8.172], [3.692, 1.11, 12.586], [5.977, 1.898, 11.371], [0.768, 8.706, 12.74], [5.929, 3.3, 12.227], [2.253, 5.101, 13.289], [4.967, 8.449, 10.69], [8.562, 3.582, 10.941], [2.45, 4.68, 5.963], [6.457, 4.384, 8.195], [3.416, 8.642, 6.427], [3.221, 0.674, 7.606], [8.107, 5.769, 9.476], [1.993, 8.897, 7.223], [6.089, 3.212, 7.144], [6.752, 9.098, 20.127], [8.752, 9.887, 7.488], [2.376, 6.126, 6.658], [6.188, 8.374, 7.978], [5.011, 3.895, 6.14], [3.75, 1.524, 10.044], [1.471, 5.658, 12.009], [4.621, 1.006, 11.287], [9.232, 0.253, 6.189], [7.899, 5.075, 10.928], [2.877, 7.219, 16.327], [0.744, 7.982, 7.75], [3.233, 3.182, 7.959], [9.786, 8.64, 7.661], [1.106, 7.549, 9.278], [7.53, 5.58, 7.982], [8.826, 3.444, 6.767], [0.48, 1.343, 7.806], [0.002, 1.269, 6.247], [3.533, 9.895, 5.397], [2.619, 5.993, 10.868], [3.462, 3.5, 6.359], [7.404, 2.807, 6.296], [4.726, 8.61, 7.36], [8.807, 0.345, 8.808], [3.287, 2.171, 5.453], [7.502, 9.102, 13.472], [3.953, 1.818, 8.508], [10.014, 2.769, 12.964], [2.821, 0.724, 6.0], [10.251, 9.463, 11.78], [9.991, 2.781, 5.84], [5.068, 7.564, 12.012], [9.069, 2.975, 8.309], [6.291, 2.829, 15.119], [6.768, 6.92, 7.56], [9.789, 1.638, 8.866], [0.836, 6.633, 6.819], [2.854, 0.013, 13.459], [7.237, 9.408, 7.314], [2.321, 9.258, 12.59], [10.351, 1.967, 10.382], [6.86, 2.875, 13.53], [3.229, 7.18, 5.746], [1.272, 0.677, 5.486], [8.558, 5.968, 12.014], [6.362, 4.641, 11.393], [6.164, 8.382, 9.591], [9.562, 5.526, 20.832], [3.848, 7.29, 19.35], [5.999, 9.15, 16.235], [10.723, 5.539, 24.387], [2.666, 5.545, 24.426], [8.234, 3.797, 22.618], [3.33, 2.053, 18.809], [1.518, 0.29, 24.007], [4.697, 0.21, 18.558], [10.76, 3.789, 22.43], [2.667, 9.039, 24.426], [7.578, 3.419, 15.915], [5.467, 5.551, 24.368], [10.662, 0.164, 20.108], [4.098, 9.044, 22.892], [10.617, 3.988, 20.014], [3.177, 5.339, 19.119], [4.26, 9.317, 20.806], [5.469, 2.05, 24.37], [2.03, 0.566, 19.247], [10.76, 7.291, 22.43], [5.508, 7.296, 22.41], [4.276, 1.977, 20.686], [9.865, 10.509, 18.326], [9.351, 5.547, 22.914], [6.835, 1.996, 20.095], [9.35, 2.047, 22.914], [1.518, 7.292, 24.009], [8.236, 7.299, 22.619], [6.758, 0.299, 24.002], [5.467, 9.048, 24.366], [9.453, 3.057, 14.979], [1.519, 3.791, 24.009], [2.98, 0.291, 22.608], [5.507, 3.794, 22.413], [0.583, 2.635, 15.926], [9.794, 7.384, 18.485], [1.414, 8.773, 20.038], [6.76, 3.798, 24.001], [6.312, 7.239, 18.351], [10.045, 2.08, 20.561], [7.907, 5.549, 24.431], [6.763, 5.424, 20.187], [2.982, 3.794, 22.611], [10.723, 9.047, 24.386], [5.796, 0.329, 20.393], [8.386, 6.883, 16.41], [2.669, 2.04, 24.426], [4.287, 5.331, 20.79], [6.76, 7.299, 23.998], [3.901, 10.008, 14.589], [3.53, 5.942, 17.172], [5.736, 7.189, 20.213], [10.092, 5.972, 17.02], [9.905, 4.415, 18.226], [4.099, 2.043, 22.894], [7.91, 2.05, 24.436], [8.232, 0.3, 22.62], [5.832, 3.726, 20.358], [7.907, 9.05, 24.432], [4.098, 5.546, 22.894], [3.116, 9.15, 19.199], [2.979, 7.294, 22.607], [9.35, 9.05, 22.912], [9.502, 9.077, 20.786], [1.389, 5.843, 19.794], [2.022, 3.485, 19.227], [5.506, 0.297, 22.413], [10.727, 2.041, 24.382], [10.758, 0.287, 22.427], [10.516, 7.295, 20.312], [4.626, 10.531, 16.452], [5.082, 9.988, 11.187], [5.037, 3.85, 15.285], [8.635, 0.402, 12.659], [6.261, 6.442, 14.345], [0.245, 8.878, 14.273], [4.644, 3.772, 18.644], [5.61, 8.523, 14.155], [8.838, 7.077, 13.968], [5.826, 1.364, 15.569], [3.093, 8.762, 17.058], [1.736, 0.917, 14.13], [4.46, 5.806, 13.178], [9.117, 1.038, 14.945], [0.564, 0.169, 16.174], [6.198, 5.618, 16.68], [2.676, 3.119, 14.757], [9.866, 5.036, 15.178], [4.456, 3.663, 12.69], [7.937, 8.903, 17.94], [3.178, 1.554, 16.804]]}, "run_times": ["melt and quench of 2 cells with the learned potential PET-MAD, 64 runs (164 atoms): 2,298 to 8,428 s each on 4 vCPUs (AMD EPYC, Intel Xeon).", "r²SCAN relaxation, 128 runs (164 atoms): 363 to 3,059 s each on 16 vCPUs (AMD EPYC, Intel Xeon).", "HSE06 single point, 4 runs (164 atoms): 1,008 to 1,417 s each on 16 vCPUs (AMD EPYC, Intel Xeon)."]}